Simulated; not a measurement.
{"formula": "LiNdP4O12", "space_group": "C2/c", "property": "phonon spectrum", "method": {"name": "harmonic phonons by finite displacements in r²SCAN", "program": "Our DFT code for the forces and phonopy 4.13 for the interpolation, with our own scripts for the force constants and sums", "known_error": "In our tests of r²SCAN on insulators without moments, the highest optical frequency at Γ, without any longitudinal shift, was typically 1.3% from the measured one (91 crystals) and the entropy at 298 K 1.2% (62), with nine in ten within about 6 and 4%, but one soft polar mode was 30% too low."}, "notes": ["The force constants are from frozen waves at 6 distinct wavevectors, on a superlattice that is at least 14 Å across.", "The LO–TO splitting is from Born charges and ε∞ found by perturbation theory in our DFT code with r²SCAN.", "The optical frequencies at Γ are without the shift of the longitudinal modes.", "The sums over the modes are given whether or not the crystal survives to each temperature, and leave out anharmonicity and thermal expansion.", "The sums also lack the part of the 4f electrons that are held in the core.", "An instability between the calculated wavevectors could be missed, as could a weak one to a uniform strain.", "The Debye temperature is that of a Debye spectrum with the same mean frequency, and can lie far from the usual one, which rests on the sound waves.", "The dispersion's lines are in the reciprocal axes of the conventional cell, and run from Γ up to the wave that doubles the primitive cell. A point with * is interpolated, which is least sure for the lowest branches, and can make a real mode imaginary. At ζ = 0 the longitudinal modes have their shift for that direction. Only the lowest and the highest modes are listed, and … stands for the rest.", "Wavevectors q are in the reciprocal axes of the conventional cell.", "Our tests of these vibrations against measurement had no crystal with a partly filled 4f shell in the core.", "The remaining notes are on the crystal's structure and ground state.", "Nd is calculated as trivalent, with its 4f electrons held in the core, so their moment and levels are left out. Its PAW file is pslibrary's, regenerated with an added f projector that was set by agreement with VASP.", "The gap in r²SCAN is usually too narrow, but the 4f levels that are left out, above all Pr's and Tb's, can really lie inside a wide gap, and make the real one narrower still."], "caution": "The crystal's structure or ground state is in some doubt; see the notes after the results.", "values": {"has_imaginary_modes": false, "highest_frequency_cm-1": 1340, "optical_frequencies_at_gamma_cm-1": [67, 79, 85, 94, 107, 111, 121, 125, 128, 130, 133, 150, 150, 151, 162, 165, 166, 169, 174, 181, 182, 190, 196, 200, 204, 215, 217, 263, 276, 276, 278, 307, 308, 314, 319, 320, 333, 333, 334, 342, 354, 357, 380, 386, 388, 392, 394, 397, 400, 415, 428, 433, 433, 449, 454, 454, 466, 472, 474, 496, 507, 509, 513, 523, 526, 539, 561, 570, 573, 590, 592, 594, 596, 677, 690, 722, 728, 747, 765, 796, 806, 915, 915, 1002, 1007, 1027, 1039, 1066, 1066, 1074, 1077, 1099, 1103, 1116, 1124, 1156, 1172, 1218, 1221, 1226, 1239, 1243, 1243, 1253, 1316], "highest_longitudinal_frequency_at_gamma_cm-1": 1333, "frequencies_at_zone_boundary_cm-1": {"q = (1, 0, 1/2)": [51, 51, 57, 57, 96, 96, 100, 100, 117, 117, 128, 128, 129, 129, 143, 143, 157, 157, 168, 168, 168, 168, 177, 177, 198, 198, 202, 202, 218, 218, 271, 271, 285, 285, 307, 307, 316, 316, 323, 323, 333, 333, 355, 355, 366, 366, 384, 384, 393, 393, 409, 409, 425, 425, 436, 436, 444, 444, 466, 466, 470, 470, 506, 506, 520, 520, 521, 521, 555, 555, 570, 570, 591, 591, 595, 595, 685, 685, 727, 727, 757, 757, 802, 802, 915, 915, 1010, 1010, 1051, 1051, 1062, 1062, 1070, 1070, 1110, 1110, 1122, 1122, 1161, 1161, 1223, 1223, 1230, 1230, 1250, 1250, 1314, 1314], "q = (0, 0, 1/2)": [57, 57, 72, 72, 91, 91, 96, 96, 105, 105, 116, 116, 131, 131, 147, 147, 154, 154, 164, 164, 172, 172, 187, 187, 201, 201, 204, 204, 215, 215, 269, 269, 279, 279, 315, 315, 316, 316, 330, 330, 335, 335, 346, 346, 364, 364, 388, 388, 394, 394, 408, 408, 433, 433, 434, 434, 440, 440, 462, 462, 472, 472, 506, 506, 517, 517, 527, 527, 546, 546, 574, 574, 589, 589, 599, 599, 684, 684, 726, 726, 762, 762, 801, 801, 915, 915, 1008, 1008, 1050, 1050, 1064, 1064, 1073, 1073, 1102, 1102, 1126, 1126, 1163, 1163, 1223, 1223, 1233, 1233, 1243, 1243, 1318, 1318], "q = (1, 0, 0)": [60, 73, 76, 82, 96, 99, 103, 106, 112, 114, 117, 121, 126, 130, 132, 135, 140, 154, 161, 166, 168, 169, 181, 187, 196, 198, 201, 208, 217, 218, 274, 275, 279, 285, 302, 307, 316, 324, 324, 330, 338, 340, 349, 356, 360, 374, 379, 384, 398, 406, 406, 412, 422, 425, 432, 438, 444, 448, 462, 465, 469, 470, 496, 508, 509, 513, 519, 530, 551, 568, 568, 570, 590, 590, 593, 604, 684, 690, 725, 727, 748, 768, 797, 807, 915, 915, 1006, 1015, 1026, 1056, 1056, 1067, 1068, 1094, 1111, 1116, 1128, 1148, 1171, 1188, 1218, 1221, 1228, 1237, 1237, 1242, 1244, 1340], "q = (1/2, 1/2, 1/2)": [67, 72, 75, 85, 96, 96, 104, 108, 113, 121, 123, 123, 125, 132, 138, 142, 151, 155, 159, 160, 166, 174, 178, 193, 195, 199, 199, 207, 211, 214, 267, 268, 274, 289, 308, 308, 312, 318, 322, 324, 334, 339, 341, 353, 355, 355, 386, 393, 397, 399, 399, 410, 425, 425, 430, 434, 434, 437, 466, 469, 476, 479, 494, 504, 529, 529, 536, 544, 553, 560, 567, 576, 591, 598, 599, 603, 694, 695, 705, 706, 780, 783, 785, 789, 953, 954, 969, 970, 1059, 1062, 1074, 1077, 1080, 1082, 1087, 1091, 1139, 1147, 1151, 1155, 1224, 1225, 1233, 1237, 1252, 1254, 1284, 1301], "q = (1/2, 1/2, 0)": [70, 76, 78, 84, 90, 98, 104, 108, 115, 116, 121, 126, 126, 132, 134, 139, 148, 152, 159, 168, 171, 174, 185, 187, 191, 200, 201, 205, 210, 211, 270, 274, 275, 283, 308, 308, 312, 317, 323, 324, 334, 334, 349, 350, 351, 364, 384, 389, 394, 401, 401, 412, 425, 426, 427, 432, 435, 436, 460, 469, 478, 484, 492, 507, 527, 534, 534, 537, 558, 559, 571, 576, 592, 598, 601, 603, 694, 695, 706, 709, 775, 777, 790, 791, 952, 957, 960, 977, 1059, 1063, 1076, 1076, 1080, 1080, 1088, 1115, 1139, 1145, 1151, 1155, 1219, 1224, 1229, 1240, 1242, 1243, 1292, 1300]}, "dispersion_cm-1": {"(ζ, 0, 0)": {"ζ = 0": [0, 0, 0, 67, 79, 85, 95, 107, 111, 121, 125, 128, 130, 135, 150, 151, 151, "…", 1226, 1240, 1243, 1243, 1253, 1316], "ζ = 1/2*": [39, 42, 69, 77, 89, 93, 93, 102, 114, 119, 120, 123, 128, 133, 138, "…", 1239, 1239, 1243, 1247, 1329], "ζ = 1": [60, 73, 76, 82, 96, 99, 103, 106, 112, 114, 117, 121, 126, 130, 132, "…", 1237, 1237, 1242, 1244, 1340]}, "(0, ζ, 0)": {"ζ = 0": [0, 0, 0, 67, 79, 85, 94, 107, 111, 121, 125, 130, 132, 133, 150, 150, 153, "…", 1239, 1243, 1253, 1276, 1319], "ζ = 1/2*": [58, 70, 83, 86, 92, 99, 105, 107, 112, 115, 119, 124, 130, 136, 136, "…", 1239, 1243, 1246, 1286, 1304], "ζ = 1": [60, 73, 76, 82, 96, 99, 103, 106, 112, 114, 117, 121, 126, 130, 132, "…", 1237, 1237, 1242, 1244, 1340]}, "(0, 0, ζ)": {"ζ = 0": [0, 0, 0, 67, 79, 85, 95, 107, 111, 121, 125, 128, 130, 133, 150, 150, 151, "…", 1226, 1243, 1243, 1253, 1316, 1316], "ζ = 1/4*": [32, 37, 58, 68, 85, 94, 95, 102, 107, 116, 116, 121, 130, 135, 141, "…", 1240, 1243, 1249, 1317, 1317], "ζ = 1/2": [57, 57, 72, 72, 91, 91, 96, 96, 105, 105, 116, 116, 131, 131, 147, 147, 154, 154, 164, 164, 172, 172, 187, 187, 201, 201, 204, 204, 215, 215, "…", 1163, 1163, 1223, 1223, 1233, 1233, 1243, 1243, 1318, 1318]}}, "density_of_states": {"bin_width_cm-1": 100, "percent_of_modes": [6, 18, 7, 15, 12, 11, 3, 5, 1, 3, 7, 5, 6, 1]}, "mean_frequency_cm-1": 527, "mean_frequency_by_element_cm-1": {"Li": 401, "Nd": 138, "P": 643, "O": 531}, "debye_temperature_of_the_mean_frequency_K": 1011, "widest_gap_cm-1": 106, "branch_groups": [{"branches": 30, "range_cm-1": [0, 222], "kinetic_energy_percent": {"O": 62, "Nd": 19, "P": 18}}, {"branches": 4, "range_cm-1": [263, 291], "kinetic_energy_percent": {"O": 80, "P": 12}}, {"branches": 42, "range_cm-1": [302, 611], "kinetic_energy_percent": {"O": 70, "P": 17, "Li": 13}}, {"branches": 4, "range_cm-1": [677, 732], "kinetic_energy_percent": {"O": 57, "P": 43}}, {"branches": 4, "range_cm-1": [747, 808], "kinetic_energy_percent": {"P": 61, "O": 38}}, {"branches": 4, "range_cm-1": [914, 1015], "kinetic_energy_percent": {"O": 82, "P": 18}}, {"branches": 12, "range_cm-1": [1025, 1188], "kinetic_energy_percent": {"O": 78, "P": 22}}, {"branches": 8, "range_cm-1": [1218, 1340], "kinetic_energy_percent": {"O": 55, "P": 45}}], "zero_point_energy_meV_per_atom": 98.0, "vibrational_free_energy_meV_per_atom": {"50 K": 98, "100 K": 97, "200 K": 89, "298 K": 76, "600 K": 6, "1000 K": -138}, "vibrational_entropy_J_per_K_mol_atoms": {"50 K": 1.1, "100 K": 3.9, "200 K": 10.1, "298 K": 15.6, "600 K": 28.5, "1000 K": 39.9}, "isochoric_heat_capacity_J_per_K_mol_atoms": {"50 K": 2.4, "100 K": 6.1, "200 K": 11.9, "298 K": 15.6, "600 K": 21.1, "1000 K": 23.3}, "isochoric_specific_heat_at_298_K_J_per_g_K": 0.601, "mean_on_site_force_constant_N_per_m": {"Li": 70, "Nd": 215, "P": 1040, "O": 391}, "rms_displacement_along_one_axis_at_298_K_Å": {"Li": 0.113, "Nd": 0.075, "P": 0.077, "O": 0.102}, "rms_displacement_along_one_axis_at_0_K_Å": {"Li": 0.083, "Nd": 0.033, "P": 0.041, "O": 0.06}, "rms_displacement_by_axis_at_298_K_Å": {"Li": {"a": 0.12, "b": 0.101, "c": 0.118}, "Nd": {"a": 0.076, "b": 0.073, "c": 0.076}, "P": {"a": 0.078, "b": 0.077, "c": 0.082}, "O": {"a": 0.104, "b": 0.1, "c": 0.103}}}, "structure": {"cell": {"a": 16.485, "b": 7.066, "c": 9.796, "beta": 126.36}, "sites": [["Li", "4e", 0, 0.2023, 0.25], ["Nd", "4e", 0, 0.7003, 0.25], ["P", "8f", 0.1384, 0.0574, 0.1643], ["P", "8f", 0.1486, 0.3423, 0.5966], ["O", "8f", 0.0655, 0.006, 0.2024], ["O", "8f", 0.0738, 0.4024, 0.4168], ["O", "8f", 0.1144, 0.2207, 0.0502], ["O", "8f", 0.1305, 0.3861, 0.7248], ["O", "8f", 0.1599, 0.1179, 0.5879], ["O", "8f", 0.2438, 0.0864, 0.3454]], "relaxed_in": "r²SCAN", "starting_structure": "a measured one from the Crystallography Open Database"}, "ground_state": {"method": "r²SCAN", "program": "our DFT code", "energy_above_hull_meV_per_atom": 0, "magnetic_order_without_4f_moments": "none"}, "notes_on_the_results": {"notes": ["The zone's boundary is listed only where a wave doubles the cell. The softest mode there has 44% of its kinetic energy on O, 28% on Nd and 27% on P, and moves the atoms mostly along b. O moves furthest.", "The remaining notes are on the crystal's structure and ground state.", "Learned potentials relaxed some other structures of this formula and put them higher, and DFT didn't calculate them, so one may still be lower."]}, "run_times": {"this_property": ["Our DFT code, r²SCAN single point, 247 runs: from 11 s (36 atoms, 32 k-points) to 49 s (72 atoms, 16 k-points) on 16 vCPUs, summing to 1.8 h.", "Our DFT code, r²SCAN DFPT permittivity and Born charges with their ground state (36 atoms, 24 k-points): 3.5 min on 16 vCPUs (AMD EPYC).", "phonopy, phonon spectrum and thermal properties from given force constants (36 atoms): 49 s on 4 vCPUs (Intel Xeon).", "phonopy, phonon density of states from given force constants (36 atoms): 18 s on 4 vCPUs (Intel Xeon).", "phonopy, phonon dispersion from given force constants (36 atoms): 2 s on 4 vCPUs (Intel Xeon).", "Together these used 29 vCPU-hours."]}}